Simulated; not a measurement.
{"formula": "PuHSe", "space_group": "P-6m2", "property": "relaxed structure and formation energy", "method": {"name": "r²SCAN", "program": "dft", "known_error": "On compounds of Pa to Cm in our tests, with or without rVV10, it missed over 50 measured formation enthalpies by 0.07 to 0.08 eV per atom and 147 volumes by 2.2% on average."}, "notes": ["A learned potential took the relaxation's first steps, and DFT finished it. No distortion of lower symmetry was looked for, except any that an order of spins or orbitals brings, so the crystal may be unstable against one.", "The hull is built from a list of measured and predicted phases of these elements, in the same method. Most of those were relaxed by a learned potential and then loosely by DFT, which in a few left the potential's cell as it was.", "In our tests the cohesive energies of Th to Cm missed by up to 1 eV per atom.", "The density takes Pu's mass number as 244.", "The formation energy leaves out zero-point energy, which matters with so much hydrogen.", "A partly filled 5f shell has several states in r²SCAN, and a calculation can end in one that is up to 0.1 eV per atom above the lowest, with another gap and another ranking of the magnetic orders. In our tests, r²SCAN's volumes for metals with moments on plutonium ran from 6% too small to 10% too large.", "The moments on plutonium are the spins alone, without the orbital moment, which opposes the spin and is usually as large or larger. The real moments on plutonium, and their order, may be quite different, and in many such metals they vanish. With five 5f electrons plutonium's real moment is about 1 μB at most, and with six it is zero, so a larger spin here doesn't mean a larger real moment.", "Plutonium has no stable isotope, so this crystal is radioactive.", "r²SCAN can give a metal moments that are too large, or that the real one lacks, and can choose the wrong order."], "caution": "Some of these results are doubtful; see the notes after them.", "values": {"formation_energy_eV_per_atom": -1.447, "energy_above_hull_meV_per_atom": 0, "cohesive_energy_eV_per_atom": 4.15, "band_gap_eV": 0.0, "states_at_fermi_level_per_eV_per_atom": 0.13, "unenhanced_sommerfeld_coefficient_mJ_per_K2_per_mol_of_atoms": 0.3, "density_g_per_cm3": 10.08, "volume_Å3_per_atom": 17.79, "magnetic_order": "ferromagnetic", "kind_of_order_is_decided_in_this_method": false, "net_moment_μB_per_formula_unit": 5.0, "formation_energy_with_spin_orbit_eV_per_atom": -1.435, "band_gap_with_spin_orbit_eV": 0.0, "states_at_fermi_level_with_spin_orbit_per_eV_per_atom": null, "dimensions_of_bonding": 3, "is_polar": false, "nearest_neighbours_Å": {"Pu–H": 2.27, "Pu–Se": 3.02}, "neighbours": {"Pu": "3 H at 2.27 Å and 6 Se at 3.02 Å", "H": "3 Pu at 2.27 Å", "Se": "6 Pu at 3.02 Å"}, "shortest_distances_of_other_pairs_Å": {"Pu–Pu": 3.93}, "lowest_mixture_of_other_formulas": [{"formula": "Pu3Se4", "space_group": "I-43d", "share_of_atoms": 0.583, "formation_energy_eV_per_atom": -2.002, "structure_is_from": "the Materials Project"}, {"formula": "PuH3", "space_group": "P6_3/mmc", "share_of_atoms": 0.333, "formation_energy_eV_per_atom": -0.592, "structure_is_from": "the Materials Project"}, {"formula": "H2", "share_of_atoms": 0.083}], "energy_above_that_mixture_meV_per_atom": -82}, "structure": {"cell": {"a": 3.927, "c": 3.997}, "sites": [["Pu", "1a", 0, 0, 0], ["H", "1c", "1/3", "2/3", 0], ["Se", "1f", "2/3", "1/3", 0.5]], "relaxed_in": "r²SCAN", "before_relaxation": {"source": "a calculated one from the Alexandria database", "left_out_as_compressed": true, "compared_with": "the relaxed cell, which is over 3% larger"}}, "notes_on_the_results": {"notes": ["The values with spin–orbit coupling rest on a further run, with no atom moved and the spins started along c. All the others leave it out. With Pa to Cm we haven't tested the coupling's effect on the formation energy against measurement, and it can differ much between functionals and between programs. The states vary steeply with energy near the Fermi level, so their average can be far from the density at that level itself.", "The states at the Fermi level are averaged over about 0.1 eV. Its bands overlap so little that this average may be what gives it most of them, so they and the Sommerfeld coefficient are only rough.", "Through its 3 H and 6 Se, Pu shares faces with 8 Pu, and corners with 12 Pu.", "The formation energy is relative to distorted δ-Pu (not its usual form, antiferromagnetic in r²SCAN, unlike the real metal), H₂ molecules and trigonal Se.", "Another structure of this formula, one built by analogy with a form of CeHSe, in space group P6_3/mmc, lies 7 meV per atom above the crystal.", "The magnetic order is undecided, since an order that lay near or below parallel spins in rougher runs has no final run on this structure.", "The gap depends on the magnetic order: on the k-points of the final runs in r²SCAN, an order with opposed spins at +9.5 meV per Pu has a gap of about 0.4 eV, where the given order has none.", "A distortion to a lower symmetry shifts atoms by up to 0.01 Å, which is averaged out in the structure that is given.", "It has no gap, as the valence and conduction bands overlap, by at least 0.13 eV. DFT can miss strong correlation in the 5f bands of plutonium, so the real states at the Fermi level may be quite different.", "With spin–orbit coupling it has no gap, as the valence and conduction bands, of both spins together, overlap by at least 0.21 eV. Without it there is none, as they overlap by at least 0.13 eV. The two overlaps come from different k-points, so a change in them needn't all be the coupling's.", "Its bands, in r²SCAN, touch or overlap only slightly, and that functional can close a real gap."]}, "run_times": {"relaxation_and_ground_state": ["The learned potential PET-OMat, first guess at the structure, which DFT may not use (3 atoms): 14 s on 4 vCPUs (AMD EPYC).", "r²SCAN single point, 12 runs (spin-polarised): from 14 s (3 atoms, 6×6×6 k-mesh) to 2.8 min (6 atoms, 450 k-points, light settings) on 4 vCPUs (Intel Xeon), summing to 12 min.", "r²SCAN single point, 4 runs (spin-polarised): from 22 s (12 atoms, 360 k-points, light settings) to 2.4 min (3 atoms, 4,000 k-points) on 16 vCPUs, summing to 5.0 min.", "r²SCAN relaxation, 2 runs (spin-polarised): 2.7 min (3 atoms, 10×10×10 k-mesh, 6 steps) and 3.7 min (6 atoms, 192 k-points, 5 steps) on 4 vCPUs (Intel Xeon).", "r²SCAN relaxation, 2 runs (spin-polarised): 89 s (3 atoms, 17×17×17 k-mesh, 4 steps) and 2.6 min (6 atoms, 360 k-points, 5 steps) on 16 vCPUs (Intel Xeon).", "r²SCAN single point with band energies, 6 runs (3 atoms, 4,000 k-points, spin-polarised): from 51 s (bands at 11 k-points) to 2.3 min (bands at 650 k-points) on 16 vCPUs, summing to 10 min.", "r²SCAN single point with density of states (3 atoms, 3,072 k-points, spin-polarised): 73 s on 16 vCPUs (Intel Xeon).", "r²SCAN+SOC single point with density of states (3 atoms, 3,072 k-points): 5.2 min on 16 vCPUs (Intel Xeon).", "r²SCAN+SOC single point with band energies (3 atoms, 3,072 k-points, bands at 20 k-points): 4.2 min on 16 vCPUs (Intel Xeon).", "Together these used 9.2 vCPU-hours."]}}